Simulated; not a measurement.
{"step": "cyclo[CH2CH2CH2CH2CH2]* → cyclo[CH2CH2CH2CH2CH]* + H*", "face": "HfN(100)", "about": "Part of a network of reactions for the thermal atomic layer deposition of HfN on itself. The slab was cut from the crystal at rev-vdW-DF2's lattice (a = 4.529 Å), and is 6.9 Å thick, with its lowest 50% of atoms held and Hf and N outermost. In rev-vdW-DF2 it had the lowest surface energy of 6 endings with the film's own formula, of 6 low-index faces that aren't polar, each in its smallest cell. In rev-vdW-DF2's tests of this slab with Cl, CO and an adatom, a finer k-mesh than the energies' moved an energy of adsorption by up to 0.02 eV (1.1%), a wider cell (where the site was the same) by 0.01 eV (0.6%), and more held layers by 0.07 eV (3.0%), where the percentages are of those energies' mean size. Its low work function can bring the program's warning of density in the vacuum, but 7.5 Å more vacuum moved the energies of NH₃, NH₂ and Br by at most 0.001 eV (0.1% of their binding). Vibrations are taken on a rigid slab, so by the reduced mass the stretch of a bond to one of its N, other than H's, can be a quarter or more too low.", "method": "Plane-wave PAW DFT in our DFT code. rev-vdW-DF2 made the structures and vibrations, from starts that learned potentials proposed, and r²SCAN+rVV10, optB88-vdW and RPBE are single points on those structures. optB88-vdW is close kin to rev-vdW-DF2, so their agreement shows little, and RPBE has no dispersion, so it binds large fragments too weakly. A star marks what is adsorbed. Each fragment is alone in its cell on a clean face, where a film that grows is crowded and rough. Energies are electronic, with no zero-point energy unless they say so. The slab is Hf40N40, with its lowest 40 atoms held, in a cell of 1.03 nm² by 25 Å, with a dipole correction. Its k-mesh is 2×2 shifted for structures and 3×3 for energies, which are extrapolated from a Gaussian smearing of 0.2 eV. Each energy had a search for lower electronic states. rev-vdW-DF2's also tested for a magnet, and the other methods have spin only where it found one. Wavenumbers are with the slab held still, so by the reduced mass the stretch of a bond to one of its atoms is too low, by up to about half where that atom is much the lighter. Reactants and products are each at their lowest found, and apart, from runs that aren't among those timed here. Free molecules and solids were relaxed in rev-vdW-DF2 too, in cells and meshes of their own, and each method has one cutoff for them and the slab. Atoms count as bonded within 1.22 times the sum of their covalent radii plus 0.1 Å, and hollows of different stacking aren't told apart.", "search": "The learned potential PET-MAD began 18 scans and 40 guesses with the bonds half made, and refined the lowest, which it also tried at 24 other places. Another learned potential climbed from 32 copies of the lowest tops. DFT tried 4 of the lowest paths, and a lower one may exist. Moves between sites and conformers are taken to be faster than the step. One calculator jumped between all these structures, which is the likely cause of any warning on its trajectory's energy.", "known_errors": ["Against 15 barriers of small molecules on Ru, Rh, Ir and NiAl, derived from measurements (three are those of functionals that match molecular beams, one of them RPBE), the mean absolute error was 0.41 eV (46% of the mean size) in rev-vdW-DF2, 0.50 (55%) in r²SCAN+rVV10, 0.35 (39%) in optB88-vdW and 0.16 (18%) in RPBE. On average rev-vdW-DF2 put the 7 from the gas 0.56 eV (77%) too low, the 5 splittings on the surface 0.29 eV (31%) too low and the 3 recombinations 0.28 eV (22%) too high. In rev-vdW-DF2, 29 differences between them of over 0.2 eV (0.87 on average) were 58% off, and 86% had the right sign. So rev-vdW-DF2 missed our pass mark (0.2 eV and 25%, with differences under 50% off and 85% right in sign). RPBE met it. Trends between faces are barely tested. No measured case had a halogen, a precursor or a large ligand, or was on Mo or a silicide.", "A random 162 steps were searched again on PET-MAD alone, about three times as hard and from another seed. In rev-vdW-DF2 its top was over 0.1 eV lower (about 14% of a typical barrier) in 24, and that much higher in 11. Only 10 of the lower ones were converged saddles that lead to the products, and those were at most 0.5 eV lower.", "As a test of the program alone, VASP made r²SCAN+rVV10 single points on the same structures for 1099 steps of smaller fragments without spin. Its barriers differed from our DFT code's by a mean 0.004 eV (0.6% of their mean size), and by at most 0.03."], "outcome": "The top is a saddle that was converged on DFT's forces, with a negative curvature along its mode. DFT relaxations from its two sides gave the structures before and after it. Those could stop at 0.05 eV/Å, so either may be a shelf and no true minimum.", "top_above_the_reactants_eV": {"rev-vdW-DF2": 1.26, "r²SCAN+rVV10": 1.19, "optB88-vdW": 1.28, "RPBE": 1.36, "range": "0.17 eV, 13% of their mean size (0.09 eV without RPBE)"}, "top_above_the_free_molecule_eV": {"rev-vdW-DF2": 0.78, "r²SCAN+rVV10": 0.6, "optB88-vdW": 0.68, "RPBE": 1.64, "range": "1.04 eV, 112% of their mean size (0.18 eV without RPBE)", "signs": "agree"}, "reaction_energy_eV": {"rev-vdW-DF2": -0.2, "r²SCAN+rVV10": -0.55, "optB88-vdW": -0.34, "RPBE": -0.16, "range": "0.39 eV, 125% of their mean size (0.35 eV without RPBE)", "signs": "agree"}, "rates": {"about": "By transition-state theory, at kT/h over the highest in free energy of the top and the two sides, with no tunnelling, diffusion or count of equivalent paths. Where two fragments meet, a constant is per site, and is to be multiplied by both coverages. The adsorbate's atoms vibrate harmonically on a rigid slab, with imaginary modes and those under 50 cm⁻¹ raised to that, which understates the entropy of what is loosely bound.", "°C": [200, 300, 400], "forward": {"rev-vdW-DF2_zero_point_change_to_the_top_eV": -0.15, "rev-vdW-DF2_prefactor_over_the_top_at_300_°C_per_s": "7.8e+11", "log10_rate_constant_per_s": {"rev-vdW-DF2": [0.1, 2.2, 3.7], "r²SCAN+rVV10": [0.8, 2.8, 4.2], "optB88-vdW": [-0.1, 2.0, 3.5], "RPBE": [-1.0, 1.3, 2.9], "range": [1.8, 1.5, 1.3], "range_without_RPBE": [0.9, 0.8, 0.7]}}, "backward": {"rev-vdW-DF2_zero_point_change_to_the_top_eV": 0.03, "rev-vdW-DF2_prefactor_over_the_top_at_300_°C_per_s": "8.8e+12", "log10_rate_constant_per_s": {"rev-vdW-DF2": [-2.9, -0.1, 1.8], "r²SCAN+rVV10": [-5.9, -2.6, -0.3], "optB88-vdW": [-4.6, -1.6, 0.6], "RPBE": [-3.6, -0.7, 1.4], "range": [3.0, 2.5, 2.1], "range_without_RPBE": [3.0, 2.5, 2.1]}}, "from_the_gas": {"about": "Of an ideal gas that is trapped at every collision, and then either leaves or takes this step, on 15 sites a nm².", "collisions_per_site_and_s_at_10_Pa": [9600.0, 8800.0, 8100.0], "log10_chance_per_collision": {"rev-vdW-DF2": [-11.0, -9.7, -8.7], "r²SCAN+rVV10": [-9.0, -8.0, -7.3], "optB88-vdW": [-9.9, -8.8, -7.9], "RPBE": [-20.1, -17.2, -15.1], "range": [11.1, 9.2, 7.8], "range_without_RPBE": [2.0, 1.7, 1.4]}}}, "in_rev-vdW-DF2": {"apart": {"cyclo[CH2CH2CH2CH2CH2]*": "no bond to the slab", "cyclo[CH2CH2CH2CH2CH]*": "C to 1 Hf", "H*": "H to 1 Hf"}, "along_the_path": {"before": {"eV_against_the_top_on_the_structures_mesh": -1.14, "parting_C1–H3_Å": 1.11, "bonded": "no bond to the slab"}, "top": {"eV_against_the_top_on_the_structures_mesh": 0.0, "parting_C1–H3_Å": 1.59, "bonded": "C to 1 Hf; H to 1 Hf"}, "after": {"eV_against_the_top_on_the_structures_mesh": -1.31, "parting_C1–H3_Å": 3.63, "bonded": "C to 1 Hf; H to 1 Hf"}}, "at_the_top": {"bonds_to_the_slab_Å": {"C1–Hf(s)": [2.43], "H3–Hf(s)": [1.98]}, "own_bonds_Å": {"C1–C4": 1.55, "C4–C7": 1.55, "C7–C10": 1.53, "C1–C13": 1.53, "C10–C13": 1.54}, "bader_charge_e": -0.64, "bader_charges_e": {"C1": -0.28, "C4": 0.04, "C7": 0.04, "C10": 0.04, "C13": 0.03}, "work_function_eV": {"clean": 2.87, "with_it": 3.04}, "d_band_centre_of_the_bonded_atoms_when_clean_eV": 1.44, "largest_move_of_a_slab_atom_Å": 0.23, "wavenumbers_cm-1": "1067i 20 40 75 89 169 174 263 370 546 628 805 840 850 877 885 897 956 984 997 1013 1045 1121 1148 1183 1202 1221 1258 1277 1283 1295 1363 1410 1428 1435 1449 2743 2828 2874 2900 2929 2936 2953 2980 2994", "structure_Å": "C1 0.00 0.00 2.46; H2 -1.07 -0.27 2.29; H3 1.14 0.64 1.55; C4 0.09 1.07 3.57; H5 -0.92 1.34 3.93; H6 0.56 2.00 3.22; C7 0.92 0.42 4.70; H8 0.64 0.78 5.70; H9 1.99 0.66 4.55; C10 0.71 -1.09 4.52; H11 -0.27 -1.39 4.91; H12 1.48 -1.69 5.03; C13 0.74 -1.23 2.99; H14 0.28 -2.18 2.65; H15 1.80 -1.22 2.65; Hf(s) -0.11 0.31 0.06"}}, "notes": ["In RPBE the reactant lies above the free molecule at this structure, so that method's rates here mean little.", "No barrier was sought between the gas and its adsorbed state."], "run_times": ["a search for a fragment's poses with the learned potential PET-MAD (95 atoms): 697 s on 16 vCPUs (Intel Xeon).", "a search for a step's saddles with the learned potential PET-MAD (95 atoms): 1,028 s on 16 vCPUs (Intel Xeon).", "rev-vdW-DF2 search for a saddle and its ends in our DFT code, with the learned potential PET-MAD choosing the steps, 2 runs (95 atoms): 487 to 1,254 s each on 16 vCPUs (AMD EPYC).", "rev-vdW-DF2 relaxation of a slab in our DFT code (80 atoms): 41 s on 16 vCPUs (AMD EPYC).", "rev-vdW-DF2 single point on a slab in our DFT code, with a search for lower electronic states, 3 runs (80 to 95 atoms): 50 to 962 s each on 16 vCPUs (AMD EPYC, Intel Xeon).", "r²SCAN+rVV10 single point on a slab in our DFT code, with a search for lower electronic states, 2 runs (80 to 95 atoms): 185 to 239 s each on 16 vCPUs (AMD EPYC).", "optB88-vdW single point on a slab in our DFT code, with a search for lower electronic states, 2 runs (80 to 95 atoms): 68 to 339 s each on 16 vCPUs (AMD EPYC, Intel Xeon).", "RPBE single point on a slab in our DFT code, with a search for lower electronic states, 2 runs (80 to 95 atoms): 60 to 115 s each on 16 vCPUs (AMD EPYC, Intel Xeon).", "searches for saddles and their ends with a learned potential, and not DFT (95 atoms): 10 s on one shared H100.", "rev-vdW-DF2 force constants of an adsorbate by finite differences in our DFT code, 3 runs (95 atoms): 598 to 1,145 s each on 16 vCPUs (AMD EPYC, Intel Xeon)."]}